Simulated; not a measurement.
{"formula": "CaMoF6", "space_group": "R-3", "property": "electronic permittivity and Born charges", "method": {"name": "HSE06 perturbation theory, with the ions held, on the structure from r²SCAN+U (U = 2.7 eV on Mo), in its magnetic order", "program": "dft", "known_error": "In our tests of HSE06 on 15 magnetic insulators, beside four in which it gave no value or didn't finish, the electronic permittivity was typically 6% from the measured one, and no crystal's mean error was much over 10%, except in two compounds of Eu, whose values were 20 and 51% too high, but no tested crystal had a moment on a 4d or 5d metal."}, "notes": ["The indices and the reflectance, at normal incidence, hold well below the gap and above the vibrations, and the polarisability is by Clausius and Mossotti's relation. A single permittivity is a mean over directions, and the single index and the reflectance follow from the mean electronic permittivity. The principal indices are listed lowest first, and the birefringence is their spread.", "Tensors have x along a and y in the plane of a and b, and a Born tensor is that of the atom at its site's listed position, with a row for each direction of the field.", "The structure's stability wasn't tested in HSE06.", "The remaining notes are on the crystal's structure and ground state.", "The gap in r²SCAN+U may be too narrow, but a U on Mo or W can also open a gap in a crystal that is really a metal.", "r²SCAN+U can choose the wrong magnetic order, or give one to a crystal that really has none."], "caution": "The crystal's structure or ground state is in some doubt; see the notes after the results.", "values": {"electronic_permittivity": 2.1, "refractive_index": 1.45, "principal_refractive_indices": [1.444, 1.444, 1.46], "birefringence": 0.016, "reflectance_below_the_gap": 0.034, "electronic_polarisability_Å3_per_formula_unit": 8.36, "electronic_permittivity_tensor": [[2.09, 0, 0], [0, 2.09, 0], [0, 0, 2.13]], "born_charges_e": [{"site": "Ca", "mean": 2.62, "tensor": [[2.54, -0.29, 0], [0.29, 2.54, 0], [0, 0, 2.77]]}, {"site": "Mo", "mean": 4.23, "tensor": [[4.16, 0.21, 0], [-0.21, 4.16, 0], [0, 0, 4.37]]}, {"site": "F", "mean": -1.14, "tensor": [[-1.16, -0.51, 0.59], [-0.53, -1.08, 0.53], [0.59, 0.51, -1.19]]}]}, "structure": {"cell": {"a": 5.478, "c": 15.049}, "sites": [["Ca", "3a", 0, 0, 0], ["Mo", "3b", 0, 0, 0.5], ["F", "18f", 0.0274, 0.4022, 0.2448]], "relaxed_in": "r²SCAN+U (U = 2.7 eV on Mo)", "starting_structure": "a calculated one from the Materials Project"}, "ground_state": {"method": "r²SCAN+U", "program": "dft", "energy_above_hull_meV_per_atom": 0, "magnetic_order": "ferromagnetic", "kind_of_order_is_decided_in_this_method": false}, "notes_on_the_results": {"notes": ["The remaining notes are on the crystal's structure and ground state.", "The magnetic order is undecided, since the lowest states are too close to rank with confidence.", "The gap depends on the order: in r²SCAN+U and on the same k-points, another state, with opposed spins and no net moment, has a gap that is 0.09 eV wider."]}, "run_times": {"this_property": ["HSE06 single point (8 atoms, 50 k-points, spin-polarised): 41 s on 16 vCPUs (AMD EPYC).", "HSE06 DFPT permittivity and Born charges with their ground state (8 atoms, 50 k-points, further k-points of its own for the field's response, spin-polarised): 1.9 min on 16 vCPUs (AMD EPYC).", "Together these used 42 vCPU-minutes."]}}